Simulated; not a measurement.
{"formula": "GdRh4Cd", "space_group": "F-43m", "property": "magnetic ground state among collinear orders", "method": {"name": "r²SCAN", "program": "dft", "known_error": "On compounds whose moments are Gd's in our tests, it told rightly whether a magnet has a net moment or is an antiferromagnet in 74 of 88, and gave a net moment to 14 of the 68 antiferromagnets. Its competing phases and elements may have used any of our builds. Put on one zero, their energies agreed within 0.13 meV per atom in nine of ten, but about one magnetic run in fifty ended in another state."}, "notes": ["The moments are spins alone, and a site's is that within a sphere whose radius is about 0.4 of its atom's shortest bond.", "The polarisation is averaged over about 0.1 eV.", "r²SCAN can choose the wrong magnetic order in a metal."], "caution": "Some of these results are doubtful; see the notes after them.", "structure": {"cell": {"a": 7.421}, "sites": [["Gd", "4a", 0, 0, 0], ["Rh", "16e", 0.6244, 0.6244, 0.6244], ["Cd", "4c", 0.25, 0.25, 0.25]], "relaxed_in": "r²SCAN", "starting_structure": "a calculated one from the Open Quantum Materials Database"}, "values": {"magnetic_order": "ferromagnetic", "kind_of_order_is_decided_in_this_method": true, "net_moment_μB_per_formula_unit": 6.98, "magnetisation_T": 0.8, "site_moments_μB": {"Gd": 7.08, "Rh": -0.07}, "spin_polarisation_at_fermi_level_percent": 20, "list_of_orders": [{"order": "parallel spins", "energy_meV_per_magnetic_atom": 0}, {"order": "spins opposed in half of the Gd–Gd pairs at 5.25 Å and all at 7.42 Å", "energy_meV_per_magnetic_atom": 4.6}, {"order": "spins opposed in 2/3 of the Gd–Gd pairs at 5.25 Å and none at 7.42 Å", "energy_meV_per_magnetic_atom": 6.0}, {"order": "spins opposed in 2/3 of the Gd–Gd pairs at 5.25 Å and 1/3 at 7.42 Å", "energy_meV_per_magnetic_atom": 6.1}]}, "ground_state": {"method": "r²SCAN", "program": "dft", "energy_above_hull_meV_per_atom": 1}, "notes_on_the_results": {"notes": ["By their coarse meshes of k-points, the list's energies can be several meV off.", "This is the lowest state found from four collinear starts. The list's distances and energies, per Gd, are from rougher runs with fewer k-points, on the structure relaxed from parallel spins. With the full k-points, and relaxed only where that promised a gain, the best other state lies 4.5 meV per Gd higher."]}}